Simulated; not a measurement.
{"formula": "Cs2MoI2Cl4", "space_group": "I4/mmm", "property": "band gap", "method": {"name": "HSE06, without phonons or spin–orbit coupling", "program": "dft", "known_error": "In our one test on a magnet of a 4d or 5d metal HSE06's gap was about 2 eV wider than the measured one, and in 44 magnetic insulators of 3d metals it missed by 0.7 eV on average."}, "notes": ["Whether the gap is direct is judged in the zone of the magnetic cell, which is twice as large as the crystal's primitive cell and folds its bands.", "Spin–orbit coupling, which is left out, may narrow this gap.", "In our tests on 207 iodides, it took 0.2 eV off the gap in the median, and up to 0.5.", "An atomic sphere holds only a third to three quarters of a 4d or 5d ion's spin.", "The remaining notes are on the crystal's structure and ground state.", "r²SCAN+U+rVV10 can choose the wrong magnetic order, or give one to a crystal that really has none."], "caution": "The crystal's structure or ground state is in some doubt; see the notes after the results.", "structure": {"cell": {"a": 7.745, "c": 10.242}, "sites": [["Cs", "4d", 0, 0.5, 0.25], ["Mo", "2a", 0, 0, 0], ["I", "4e", 0, 0, 0.2742], ["Cl", "8h", 0.218, 0.218, 0]], "relaxed_in": "r²SCAN+U+rVV10 (U = 2.7 eV on Mo)", "starting_structure": "a calculated one from the Alexandria database"}, "values": {"band_gap_eV": 1.33, "gap_type": "direct", "least_direct_gap_eV": 1.33, "band_gap_with_spin_orbit_eV": null, "sizes_of_the_largest_moments_within_atomic_spheres_μB": {"Mo": 1.38}}, "ground_state": {"method": "r²SCAN+U+rVV10", "program": "dft", "energy_above_hull_meV_per_atom": 78, "band_gap_eV": 0.87, "band_gap_with_spin_orbit_eV": 0.63, "magnetic_order": "antiferromagnetic"}, "notes_on_the_results": {"notes": ["HSE06 with spin–orbit coupling isn't set up here for magnets. The change that the coupling makes in r²SCAN+U+rVV10 would leave a gap of 1.09 eV, but what it does to this partly filled shell there needn't hold in HSE06.", "The remaining notes are on the crystal's structure and ground state.", "The gap in r²SCAN+U+rVV10 may be too narrow, but a U on Mo or W can also open a gap in a crystal that is really a metal."]}, "run_times": {"this_property": ["HSE06 single point with band energies (18 atoms, 18 k-points, bands at 5 k-points, spin-polarised): 43 s on 16 vCPUs (Intel Xeon).", "HSE06 single point with band energies (18 atoms, 18 k-points, bands at 5 k-points, spin-polarised): 42 s on 32 vCPUs (Intel Xeon).", "PBEsol+U single point, 2 runs (18 atoms, 4 k-points, spin-polarised): 8 to 9 s each on 4 vCPUs (Intel Xeon).", "PBEsol+U search for the lowest filling of the orbitals (18 atoms, 4 k-points, spin-polarised, light settings): 2.7 min on 4 vCPUs (Intel Xeon).", "Together these used 46 vCPU-minutes."]}}